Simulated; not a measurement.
{"material": "amorphous Mg₀.₆Zr₀.₄O₁.₄ on 4H-SiC", "family": "amorphous insulators on GaN and silicon carbide", "design": {"channel": "4H-SiC", "host": "Mg", "guest": "Zr", "share": 0.4, "nitrogen": 0}, "what": "one periodic stack of amorphous Mg₀.₆Zr₀.₄O₁.₄ and 4H-SiC(0001), with two interfaces", "formula": "Mg27Zr18C120H24O75Si120", "method": "Quenched from the melt with the learned potential PET-MAD, and partly relaxed in r²SCAN with the channel's inner planes held. The barriers use this stack's line-up, HSE06 edges for the channel, and dielectric-dependent PBE0 edges for the vibrating glass. The channel is two mirrored halves, whose backs are capped with hydrogen and face each other across a gap.", "check_against_measurements": {"summary": "Barriers for holes were compared with 18 photoemission values from three groups, mostly of simple oxides on GaN. A change of insulator within one group's values was 0.63 eV off, against 1.03 eV for predicting no change, but among the metal oxides alone it was hardly better than predicting no change. Barriers for electrons failed the same check (1.6 eV off, no better than no change), and oxynitrides, the interface's own dipole and the other properties are unchecked.", "properties": {"barrier for holes": {"bar": "missed, with an error in a change of 0.63 eV, where 0.5 was allowed and predicting no change gives 1.03", "least_change_taken_as_resolved": "0.65 eV"}}, "failed": {"barrier for electrons": "an error in a change of 1.63 eV, against a bar of 0.50 and 1.60 for predicting no change"}}, "known_limit": "Against 12 measured cases on GaN and SiC, ten of this method's conduction edges were within about 0.8 eV, as often high as low. MgO's was about 3 eV too low, and that of an oxide of Al and Ti 1.5 eV too high. So a change in the barrier for electrons between insulators was no better than predicting none.", "caveats": ["By our own rule, a cell is partly crystallised if its cations' strongest Bragg peak is over half a perfect crystal's. Glassy ones have 0.15 to 0.4 of it, and some lie between.", "The hybrid's gaps of these glasses can miss those of real films by about 2 eV either way. Silica's is 9.9 eV against a measured 8.9 (Afanas'ev and Stesmans, 2000), and MgO's barriers on GaN are 2.3 eV for holes and 0.1 for electrons, against a measured 1.2 and 2.8 (Supardan and colleagues, 2019)."], "why_null": "On GaN, this method put the conduction edge about 3 eV too low for MgO, and 1.5 eV too high for an oxide of Al and Ti, so it gives no barrier for electrons for insulators like those.", "quench_ps": 13.8, "partly_crystallised": false, "strongest_bragg_peak_of_the_cations": 0.315, "barriers_ev": {"electrons": null, "holes": 2.669}, "r2scan_gap_at_one_k_point_ev": 2.152, "largest_force_left_ev_angstrom": 0.074, "structure_from_learned_potential": {"lattice_angstrom": [[9.228, 5.328, 0.0], [-9.228, 5.328, 0.0], [0.0, 0.0, 46.053]], "sites_fractional": [["Si", 0.0041, 0.4995, 0.5945], ["Si", 0.1706, 0.8335, 0.5944], ["Si", 0.0079, 0.0013, 0.5971], ["Si", 0.1706, 0.3327, 0.5941], ["Si", 0.335, 0.6689, 0.5946], ["Si", 0.339, 0.1693, 0.5937], ["Si", 0.5024, 0.5024, 0.5954], ["Si", 0.6655, 0.8333, 0.5956], ["Si", 0.5007, 0.0034, 0.5955], ["Si", 0.6689, 0.3372, 0.5948], ["Si", 0.8365, 0.6685, 0.5952], ["Si", 0.8319, 0.1631, 0.5942], ["C", 0.1684, 0.6658, 0.5809], ["C", 0.3358, 0.001, 0.581], ["C", 0.1697, 0.1665, 0.5813], ["C", 0.3358, 0.5018, 0.5816], ["C", 0.5012, 0.8362, 0.5816], ["C", 0.5035, 0.3375, 0.5808], ["C", 0.6685, 0.6683, 0.5819], ["C", 0.8366, 0.9981, 0.5828], ["C", 0.6681, 0.1686, 0.5815], ["C", 0.8374, 0.5015, 0.5818], ["C", 0.003, 0.8348, 0.5817], ["C", 0.0007, 0.3308, 0.5816], ["Si", 0.1668, 0.6665, 0.5401], ["Si", 0.3338, 1.0, 0.5402], ["Si", 0.1668, 0.1661, 0.5404], ["Si", 0.3339, 0.5003, 0.5404], ["Si", 0.5001, 0.834, 0.5405], ["Si", 0.5006, 0.3344, 0.5401], ["Si", 0.6669, 0.667, 0.5406], ["Si", 0.8341, 0.9992, 0.5409], ["Si", 0.6666, 0.1669, 0.5404], ["Si", 0.8341, 0.5004, 0.5405], ["Si", 0.0003, 0.8339, 0.5407], ["Si", 0.9998, 0.3328, 0.5403], ["C", 0.1667, 0.5, 0.5268], ["C", 0.3333, 0.8333, 0.5268], ["C", 0.1667, 1.0, 0.5268], ["C", 0.3333, 0.3333, 0.5268], ["C", 0.5, 0.6667, 0.5268], ["C", 0.5, 0.1667, 0.5268], ["C", 0.6667, 0.5, 0.5268], ["C", 0.8333, 0.8333, 0.5268], ["C", 0.6667, 1.0, 0.5268], ["C", 0.8333, 0.3333, 0.5268], ["C", 0.0, 0.6667, 0.5268], ["C", 0.0, 0.1667, 0.5268], ["Si", 0.1667, 0.5, 0.4857], ["Si", 0.3333, 0.8333, 0.4857], ["Si", 0.1667, 1.0, 0.4857], ["Si", 0.3333, 0.3333, 0.4857], ["Si", 0.5, 0.6667, 0.4857], ["Si", 0.5, 0.1667, 0.4857], ["Si", 0.6667, 0.5, 0.4857], ["Si", 0.8333, 0.8333, 0.4857], ["Si", 0.6667, 1.0, 0.4857], ["Si", 0.8333, 0.3333, 0.4857], ["Si", 0.0, 0.6667, 0.4857], ["Si", 0.0, 0.1667, 0.4857], ["C", 0.1667, 0.6667, 0.472], ["C", 0.3333, 0.0, 0.472], ["C", 0.1667, 0.1667, 0.472], ["C", 0.3333, 0.5, 0.472], ["C", 0.5, 0.8333, 0.472], ["C", 0.5, 0.3333, 0.472], ["C", 0.6667, 0.6667, 0.472], ["C", 0.8333, 0.0, 0.472], ["C", 0.6667, 0.1667, 0.472], ["C", 0.8333, 0.5, 0.472], ["C", 0.0, 0.8333, 0.472], ["C", 0.0, 0.3333, 0.472], ["Si", 0.1667, 0.6667, 0.431], ["Si", 0.3333, 0.0, 0.431], ["Si", 0.1667, 0.1667, 0.431], ["Si", 0.3333, 0.5, 0.431], ["Si", 0.5, 0.8333, 0.431], ["Si", 0.5, 0.3333, 0.431], ["Si", 0.6667, 0.6667, 0.431], ["Si", 0.8333, 0.0, 0.431], ["Si", 0.6667, 0.1667, 0.431], ["Si", 0.8333, 0.5, 0.431], ["Si", 0.0, 0.8333, 0.431], ["Si", 0.0, 0.3333, 0.431], ["C", 1.0, 0.5, 0.4175], ["C", 0.1667, 0.8333, 0.4175], ["C", 0.0, 0.0, 0.4175], ["C", 0.1667, 0.3333, 0.4175], ["C", 0.3333, 0.6667, 0.4175], ["C", 0.3333, 0.1667, 0.4175], ["C", 0.5, 0.5, 0.4175], ["C", 0.6667, 0.8333, 0.4175], ["C", 0.5, 1.0, 0.4175], ["C", 0.6667, 0.3333, 0.4175], ["C", 0.8333, 0.6667, 0.4175], ["C", 0.8333, 0.1667, 0.4175], ["Si", 1.0, 0.5, 0.3764], ["Si", 0.1667, 0.8333, 0.3764], ["Si", 0.0, 0.0, 0.3764], ["Si", 0.1667, 0.3333, 0.3764], ["Si", 0.3333, 0.6667, 0.3764], ["Si", 0.3333, 0.1667, 0.3764], ["Si", 0.5, 0.5, 0.3764], ["Si", 0.6667, 0.8333, 0.3764], ["Si", 0.5, 1.0, 0.3764], ["Si", 0.6667, 0.3333, 0.3764], ["Si", 0.8333, 0.6667, 0.3764], ["Si", 0.8333, 0.1667, 0.3764], ["C", 0.1667, 0.6667, 0.3627], ["C", 0.3333, 0.0, 0.3627], ["C", 0.1667, 0.1667, 0.3627], ["C", 0.3333, 0.5, 0.3627], ["C", 0.5, 0.8333, 0.3627], ["C", 0.5, 0.3333, 0.3627], ["C", 0.6667, 0.6667, 0.3627], ["C", 0.8333, 0.0, 0.3627], ["C", 0.6667, 0.1667, 0.3627], ["C", 0.8333, 0.5, 0.3627], ["C", 0.0, 0.8333, 0.3627], ["C", 0.0, 0.3333, 0.3627], ["H", 0.1667, 0.6667, 0.3394], ["H", 0.3333, 0.0, 0.3394], ["H", 0.1667, 0.1667, 0.3394], ["H", 0.3333, 0.5, 0.3394], ["H", 0.5, 0.8333, 0.3394], ["H", 0.5, 0.3333, 0.3394], ["H", 0.6667, 0.6667, 0.3394], ["H", 0.8333, 0.0, 0.3394], ["H", 0.6667, 0.1667, 0.3394], ["H", 0.8333, 0.5, 0.3394], ["H", 0.0, 0.8333, 0.3394], ["H", 0.0, 0.3333, 0.3394], ["Si", 0.0025, 0.5076, 0.0005], ["Si", 0.1681, 0.8366, 0.9994], ["Si", 0.9984, 0.0034, 0.9994], ["Si", 0.1677, 0.3372, 0.0009], ["Si", 0.3362, 0.6714, 0.9998], ["Si", 0.3363, 0.1712, 0.9996], ["Si", 0.5046, 0.5051, 0.0], ["Si", 0.6696, 0.8396, 0.9998], ["Si", 0.5004, 0.0038, 0.9991], ["Si", 0.6713, 0.3404, 0.9991], ["Si", 0.833, 0.6706, 0.9981], ["Si", 0.8338, 0.1682, 0.0002], ["C", 0.1697, 0.671, 0.0136], ["C", 0.3341, 0.0031, 0.0135], ["C", 0.1676, 0.1697, 0.0132], ["C", 0.336, 0.5039, 0.0134], ["C", 0.5019, 0.8374, 0.0132], ["C", 0.5028, 0.3375, 0.0133], ["C", 0.6689, 0.672, 0.0133], ["C", 0.8342, 0.0033, 0.0141], ["C", 0.6677, 0.1706, 0.013], ["C", 0.8358, 0.5059, 0.0133], ["C", 0.0002, 0.8361, 0.0127], ["C", 0.0004, 0.3379, 0.0135], ["Si", 0.1672, 0.6676, 0.0547], ["Si", 0.3334, 0.0005, 0.0544], ["Si", 0.1668, 0.1668, 0.0545], ["Si", 0.334, 0.5008, 0.0546], ["Si", 0.5003, 0.8341, 0.0544], ["Si", 0.5005, 0.3339, 0.0544], ["Si", 0.6673, 0.6677, 0.0544], ["Si", 0.8333, 0.0003, 0.0548], ["Si", 0.6666, 0.1673, 0.0543], ["Si", 0.8336, 0.5012, 0.0544], ["Si", 0.9998, 0.8336, 0.0541], ["Si", 0.9998, 0.334, 0.0547], ["C", 0.1667, 0.5, 0.0682], ["C", 0.3333, 0.8333, 0.0682], ["C", 0.1667, 1.0, 0.0682], ["C", 0.3333, 0.3333, 0.0682], ["C", 0.5, 0.6667, 0.0682], ["C", 0.5, 0.1667, 0.0682], ["C", 0.6667, 0.5, 0.0682], ["C", 0.8333, 0.8333, 0.0682], ["C", 0.6667, 1.0, 0.0682], ["C", 0.8333, 0.3333, 0.0682], ["C", 0.0, 0.6667, 0.0682], ["C", 0.0, 0.1667, 0.0682], ["Si", 0.1667, 0.5, 0.1093], ["Si", 0.3333, 0.8333, 0.1093], ["Si", 0.1667, 1.0, 0.1093], ["Si", 0.3333, 0.3333, 0.1093], ["Si", 0.5, 0.6667, 0.1093], ["Si", 0.5, 0.1667, 0.1093], ["Si", 0.6667, 0.5, 0.1093], ["Si", 0.8333, 0.8333, 0.1093], ["Si", 0.6667, 1.0, 0.1093], ["Si", 0.8333, 0.3333, 0.1093], ["Si", 0.0, 0.6667, 0.1093], ["Si", 0.0, 0.1667, 0.1093], ["C", 0.1667, 0.6667, 0.123], ["C", 0.3333, 0.0, 0.123], ["C", 0.1667, 0.1667, 0.123], ["C", 0.3333, 0.5, 0.123], ["C", 0.5, 0.8333, 0.123], ["C", 0.5, 0.3333, 0.123], ["C", 0.6667, 0.6667, 0.123], ["C", 0.8333, 0.0, 0.123], ["C", 0.6667, 0.1667, 0.123], ["C", 0.8333, 0.5, 0.123], ["C", 0.0, 0.8333, 0.123], ["C", 0.0, 0.3333, 0.123], ["Si", 0.1667, 0.6667, 0.164], ["Si", 0.3333, 0.0, 0.164], ["Si", 0.1667, 0.1667, 0.164], ["Si", 0.3333, 0.5, 0.164], ["Si", 0.5, 0.8333, 0.164], ["Si", 0.5, 0.3333, 0.164], ["Si", 0.6667, 0.6667, 0.164], ["Si", 0.8333, 0.0, 0.164], ["Si", 0.6667, 0.1667, 0.164], ["Si", 0.8333, 0.5, 0.164], ["Si", 0.0, 0.8333, 0.164], ["Si", 0.0, 0.3333, 0.164], ["C", 1.0, 0.5, 0.1776], ["C", 0.1667, 0.8333, 0.1776], ["C", 0.0, 0.0, 0.1776], ["C", 0.1667, 0.3333, 0.1776], ["C", 0.3333, 0.6667, 0.1776], ["C", 0.3333, 0.1667, 0.1776], ["C", 0.5, 0.5, 0.1776], ["C", 0.6667, 0.8333, 0.1776], ["C", 0.5, 1.0, 0.1776], ["C", 0.6667, 0.3333, 0.1776], ["C", 0.8333, 0.6667, 0.1776], ["C", 0.8333, 0.1667, 0.1776], ["Si", 1.0, 0.5, 0.2187], ["Si", 0.1667, 0.8333, 0.2187], ["Si", 0.0, 0.0, 0.2187], ["Si", 0.1667, 0.3333, 0.2187], ["Si", 0.3333, 0.6667, 0.2187], ["Si", 0.3333, 0.1667, 0.2187], ["Si", 0.5, 0.5, 0.2187], ["Si", 0.6667, 0.8333, 0.2187], ["Si", 0.5, 1.0, 0.2187], ["Si", 0.6667, 0.3333, 0.2187], ["Si", 0.8333, 0.6667, 0.2187], ["Si", 0.8333, 0.1667, 0.2187], ["C", 0.1667, 0.6667, 0.2324], ["C", 0.3333, 0.0, 0.2324], ["C", 0.1667, 0.1667, 0.2324], ["C", 0.3333, 0.5, 0.2324], ["C", 0.5, 0.8333, 0.2324], ["C", 0.5, 0.3333, 0.2324], ["C", 0.6667, 0.6667, 0.2324], ["C", 0.8333, 0.0, 0.2324], ["C", 0.6667, 0.1667, 0.2324], ["C", 0.8333, 0.5, 0.2324], ["C", 0.0, 0.8333, 0.2324], ["C", 0.0, 0.3333, 0.2324], ["H", 0.1667, 0.6667, 0.2556], ["H", 0.3333, 0.0, 0.2556], ["H", 0.1667, 0.1667, 0.2556], ["H", 0.3333, 0.5, 0.2556], ["H", 0.5, 0.8333, 0.2556], ["H", 0.5, 0.3333, 0.2556], ["H", 0.6667, 0.6667, 0.2556], ["H", 0.8333, 0.0, 0.2556], ["H", 0.6667, 0.1667, 0.2556], ["H", 0.8333, 0.5, 0.2556], ["H", 0.0, 0.8333, 0.2556], ["H", 0.0, 0.3333, 0.2556], ["Zr", 0.8312, 0.1751, 0.8266], ["Mg", 0.5167, 0.1822, 0.945], ["O", 0.1622, 0.8863, 0.7373], ["O", 0.85, 0.7241, 0.7323], ["O", 0.5088, 0.5164, 0.6315], ["O", 0.355, 0.9144, 0.798], ["Zr", 0.0257, 0.6863, 0.7232], ["O", 0.6752, 0.8488, 0.9638], ["O", 0.033, 0.6673, 0.7772], ["O", 0.7038, 0.0709, 0.7849], ["O", 0.5139, 0.7115, 0.7979], ["O", 0.1668, 0.3471, 0.965], ["Zr", 0.0234, 0.0118, 0.8286], ["Mg", 0.849, 0.0015, 0.936], ["Zr", 0.9851, 0.3341, 0.9384], ["O", 0.5932, 0.2216, 0.7367], ["O", 0.8268, 0.9893, 0.8432], ["O", 0.6444, 0.9989, 0.9091], ["Mg", 0.6824, 0.5226, 0.6547], ["Mg", 0.3811, 0.7187, 0.7182], ["O", 0.9678, 0.3046, 0.8551], ["Mg", 0.4552, 0.2877, 0.7158], ["O", 0.6613, 0.3458, 0.6303], ["Zr", 0.4892, 0.0059, 0.8833], ["O", 0.4587, 0.8906, 0.742], ["O", 0.8708, 0.3549, 0.7954], ["Mg", 0.1612, 0.004, 0.9478], ["Mg", 0.8424, 0.6801, 0.7748], ["Mg", 0.8933, 0.1087, 0.7639], ["O", 0.101, 0.2408, 0.6821], ["Zr", 0.1587, 0.3895, 0.7131], ["O", 0.6517, 0.5953, 0.8503], ["Mg", 0.2043, 0.173, 0.6552], ["O", 0.654, 0.5023, 0.779], ["O", 0.4806, 0.6619, 0.9174], ["O", 0.3191, 0.999, 0.8592], ["O", 0.7833, 0.8208, 0.9066], ["O", 0.0135, 0.3007, 0.7452], ["O", 0.0067, 0.5183, 0.9641], ["Zr", 0.4239, 0.5081, 0.7715], ["O", 0.817, 0.6609, 0.9626], ["O", 0.1709, 0.8234, 0.6295], ["O", 0.4804, 0.1631, 0.9035], ["O", 0.3077, 0.3364, 0.9049], ["Mg", 0.6719, 0.6927, 0.9403], ["O", 0.0504, 0.7154, 0.6812], ["O", 0.6601, 0.6645, 0.6801], ["O", 0.3524, 0.1769, 0.6289], ["O", 0.5101, 0.5141, 0.9641], ["O", 0.1696, 0.5952, 0.7321], ["Mg", 0.5953, 0.4376, 0.8218], ["Mg", 0.1653, 0.6658, 0.6529], ["O", 0.3447, 0.1598, 0.6839], ["Mg", 0.7066, 0.9041, 0.8794], ["O", 0.9605, 0.1839, 0.9091], ["O", 0.5256, 0.6719, 0.7405], ["Mg", 0.8428, 0.5191, 0.9393], ["Mg", 0.1978, 0.3432, 0.8228], ["Zr", 0.0468, 0.4793, 0.7703], ["O", 0.6618, 0.1252, 0.8559], ["O", 0.5563, 0.8422, 0.6882], ["Zr", 0.1595, 0.8926, 0.7797], ["Zr", 0.5132, 0.8911, 0.7818], ["O", 0.8263, 0.155, 0.6308], ["Mg", 0.0103, 0.8207, 0.6498], ["O", 0.8391, 0.6692, 0.6306], ["Mg", 0.8129, 0.2222, 0.888], ["O", 0.1678, 0.3237, 0.6298], ["Mg", 0.3054, 0.1716, 0.8861], ["Mg", 0.6171, 0.0271, 0.7177], ["O", 0.6765, 0.3488, 0.9637], ["Mg", 0.1323, 0.3143, 0.8814], ["Zr", 0.9952, 0.3099, 0.6534], ["O", 0.339, 0.1678, 0.964], ["O", 0.17, 0.1883, 0.8528], ["Zr", 0.1289, 0.8384, 0.8853], ["O", 0.6227, 0.3771, 0.6859], ["O", 0.9942, 0.8362, 0.8533], ["O", 0.231, 0.485, 0.7849], ["O", 0.0192, 0.4915, 0.6306], ["O", 0.3392, 0.376, 0.7352], ["O", 0.0296, 0.0034, 0.6329], ["O", 0.167, 0.8349, 0.9637], ["Mg", 0.3905, 0.0876, 0.8215], ["O", 0.308, 0.5691, 0.6861], ["O", 0.335, 0.6713, 0.6306], ["Zr", 0.7065, 0.779, 0.7175], ["O", 0.5692, 0.2541, 0.8087], ["O", 0.5005, 0.0049, 0.9636], ["O", 0.9592, 0.8723, 0.7907], ["O", 0.9774, 0.3983, 0.6893], ["O", 0.7776, 0.9835, 0.7304], ["O", 0.504, 0.8001, 0.862], ["Zr", 0.487, 0.6312, 0.8397], ["Mg", 0.6536, 0.9978, 0.6543], ["O", 0.4142, 0.4312, 0.8125], ["O", 0.8454, 0.1651, 0.9647], ["Zr", 0.3415, 0.4705, 0.9361], ["O", 0.9955, 0.0048, 0.964], ["O", 0.8681, 0.4669, 0.7408], ["O", 0.9593, 0.6705, 0.9042], ["O", 0.2881, 0.5077, 0.8555], ["O", 0.5088, 0.0212, 0.6313], ["O", 0.156, 0.0023, 0.9069], ["O", 0.002, 0.1728, 0.8026], ["Mg", 0.1813, 0.6827, 0.9413], ["O", 0.3387, 0.6765, 0.9639], ["Zr", 0.4889, 0.6648, 0.6592], ["Mg", 0.5146, 0.8505, 0.9415], ["Mg", 0.3308, 0.6504, 0.8889], ["O", 0.6614, 0.1439, 0.6823], ["O", 0.1742, 0.5004, 0.9161], ["Zr", 0.512, 0.1892, 0.6596], ["Zr", 0.6902, 0.3266, 0.7726], ["Mg", 0.8215, 0.7052, 0.8786], ["O", 0.8455, 0.3653, 0.9163], ["Mg", 0.7695, 0.3393, 0.7052], ["O", 0.646, 0.8339, 0.6313], ["O", 0.2188, 0.0714, 0.8034], ["O", 0.2999, 0.8086, 0.9036]]}, "structure_after_r2scan": {"lattice_angstrom": [[9.228, 5.328, 0.0], [-9.228, 5.328, 0.0], [0.0, 0.0, 46.053]], "sites_fractional": [["Si", 0.0017, 0.4976, 0.5946], ["Si", 0.1681, 0.8324, 0.5946], ["Si", 0.0051, 0.9993, 0.5971], ["Si", 0.1687, 0.3312, 0.5943], ["Si", 0.3329, 0.6673, 0.5949], ["Si", 0.3367, 0.1678, 0.5937], ["Si", 0.5004, 0.5002, 0.5953], ["Si", 0.6633, 0.8312, 0.5958], ["Si", 0.4983, 0.0013, 0.5954], ["Si", 0.6666, 0.3348, 0.5949], ["Si", 0.8342, 0.6663, 0.5953], ["Si", 0.8297, 0.1612, 0.5944], ["C", 0.1666, 0.6649, 0.5811], ["C", 0.3336, 0.9994, 0.581], ["C", 0.1677, 0.1653, 0.5814], ["C", 0.3339, 0.5004, 0.5818], ["C", 0.4993, 0.8344, 0.5817], ["C", 0.5017, 0.3356, 0.5808], ["C", 0.6669, 0.6667, 0.5819], ["C", 0.8344, 0.9967, 0.5829], ["C", 0.6664, 0.1669, 0.5817], ["C", 0.8352, 0.4996, 0.5819], ["C", 0.0007, 0.833, 0.5817], ["C", 0.9989, 0.3293, 0.5817], ["Si", 0.1666, 0.6663, 0.5403], ["Si", 0.3334, 0.9996, 0.5403], ["Si", 0.1664, 0.1659, 0.5404], ["Si", 0.3336, 0.5001, 0.5405], ["Si", 0.4997, 0.8336, 0.5406], ["Si", 0.5004, 0.3342, 0.5402], ["Si", 0.6666, 0.6668, 0.5407], ["Si", 0.8337, 0.9989, 0.541], ["Si", 0.6664, 0.1667, 0.5405], ["Si", 0.8337, 0.5, 0.5406], ["Si", 0.9999, 0.8335, 0.5407], ["Si", 0.9995, 0.3324, 0.5404], ["C", 0.1667, 0.5, 0.5268], ["C", 0.3333, 0.8333, 0.5268], ["C", 0.1667, 1.0, 0.5268], ["C", 0.3333, 0.3333, 0.5268], ["C", 0.5, 0.6667, 0.5268], ["C", 0.5, 0.1667, 0.5268], ["C", 0.6667, 0.5, 0.5268], ["C", 0.8333, 0.8333, 0.5268], ["C", 0.6667, 1.0, 0.5268], ["C", 0.8333, 0.3333, 0.5268], ["C", 0.0, 0.6667, 0.5268], ["C", 0.0, 0.1667, 0.5268], ["Si", 0.1667, 0.5, 0.4857], ["Si", 0.3333, 0.8333, 0.4857], ["Si", 0.1667, 1.0, 0.4857], ["Si", 0.3333, 0.3333, 0.4857], ["Si", 0.5, 0.6667, 0.4857], ["Si", 0.5, 0.1667, 0.4857], ["Si", 0.6667, 0.5, 0.4857], ["Si", 0.8333, 0.8333, 0.4857], ["Si", 0.6667, 1.0, 0.4857], ["Si", 0.8333, 0.3333, 0.4857], ["Si", 0.0, 0.6667, 0.4857], ["Si", 0.0, 0.1667, 0.4857], ["C", 0.1667, 0.6667, 0.472], ["C", 0.3333, 0.0, 0.472], ["C", 0.1667, 0.1667, 0.472], ["C", 0.3333, 0.5, 0.472], ["C", 0.5, 0.8333, 0.472], ["C", 0.5, 0.3333, 0.472], ["C", 0.6667, 0.6667, 0.472], ["C", 0.8333, 0.0, 0.472], ["C", 0.6667, 0.1667, 0.472], ["C", 0.8333, 0.5, 0.472], ["C", 0.0, 0.8333, 0.472], ["C", 0.0, 0.3333, 0.472], ["Si", 0.1667, 0.6667, 0.431], ["Si", 0.3333, 0.0, 0.431], ["Si", 0.1667, 0.1667, 0.431], ["Si", 0.3333, 0.5, 0.431], ["Si", 0.5, 0.8333, 0.431], ["Si", 0.5, 0.3333, 0.431], ["Si", 0.6667, 0.6667, 0.431], ["Si", 0.8333, 0.0, 0.431], ["Si", 0.6667, 0.1667, 0.431], ["Si", 0.8333, 0.5, 0.431], ["Si", 0.0, 0.8333, 0.431], ["Si", 0.0, 0.3333, 0.431], ["C", 1.0, 0.5, 0.4175], ["C", 0.1667, 0.8333, 0.4175], ["C", 0.0, 0.0, 0.4175], ["C", 0.1667, 0.3333, 0.4175], ["C", 0.3333, 0.6667, 0.4175], ["C", 0.3333, 0.1667, 0.4175], ["C", 0.5, 0.5, 0.4175], ["C", 0.6667, 0.8333, 0.4175], ["C", 0.5, 1.0, 0.4175], ["C", 0.6667, 0.3333, 0.4175], ["C", 0.8333, 0.6667, 0.4175], ["C", 0.8333, 0.1667, 0.4175], ["Si", 1.0, 0.5, 0.3764], ["Si", 0.1667, 0.8333, 0.3764], ["Si", 0.0, 0.0, 0.3764], ["Si", 0.1667, 0.3333, 0.3764], ["Si", 0.3333, 0.6667, 0.3764], ["Si", 0.3333, 0.1667, 0.3764], ["Si", 0.5, 0.5, 0.3764], ["Si", 0.6667, 0.8333, 0.3764], ["Si", 0.5, 1.0, 0.3764], ["Si", 0.6667, 0.3333, 0.3764], ["Si", 0.8333, 0.6667, 0.3764], ["Si", 0.8333, 0.1667, 0.3764], ["C", 0.1667, 0.6667, 0.3627], ["C", 0.3333, 0.0, 0.3627], ["C", 0.1667, 0.1667, 0.3627], ["C", 0.3333, 0.5, 0.3627], ["C", 0.5, 0.8333, 0.3627], ["C", 0.5, 0.3333, 0.3627], ["C", 0.6667, 0.6667, 0.3627], ["C", 0.8333, 0.0, 0.3627], ["C", 0.6667, 0.1667, 0.3627], ["C", 0.8333, 0.5, 0.3627], ["C", 0.0, 0.8333, 0.3627], ["C", 0.0, 0.3333, 0.3627], ["H", 0.1667, 0.6667, 0.3394], ["H", 0.3333, 0.0, 0.3394], ["H", 0.1667, 0.1667, 0.3394], ["H", 0.3333, 0.5, 0.3394], ["H", 0.5, 0.8333, 0.3394], ["H", 0.5, 0.3333, 0.3394], ["H", 0.6667, 0.6667, 0.3394], ["H", 0.8333, 0.0, 0.3394], ["H", 0.6667, 0.1667, 0.3394], ["H", 0.8333, 0.5, 0.3394], ["H", 0.0, 0.8333, 0.3394], ["H", 0.0, 0.3333, 0.3394], ["Si", 0.0001, 0.5037, 0.0007], ["Si", 0.1663, 0.8332, 0.9996], ["Si", 0.9971, 0.0003, 0.9998], ["Si", 0.1656, 0.3342, 0.001], ["Si", 0.3341, 0.6681, 0.0], ["Si", 0.3345, 0.1682, 0.9998], ["Si", 0.5018, 0.5015, 0.0002], ["Si", 0.6679, 0.8364, 0.0001], ["Si", 0.4988, 0.0005, 0.9994], ["Si", 0.6687, 0.3369, 0.9994], ["Si", 0.8308, 0.667, 0.9984], ["Si", 0.8318, 0.1649, 0.0006], ["C", 0.1676, 0.6678, 0.0136], ["C", 0.3326, 0.0004, 0.0136], ["C", 0.1663, 0.1673, 0.0133], ["C", 0.3339, 0.501, 0.0135], ["C", 0.5003, 0.8346, 0.0133], ["C", 0.5009, 0.3349, 0.0134], ["C", 0.6668, 0.6689, 0.0133], ["C", 0.8327, 0.0003, 0.0142], ["C", 0.6662, 0.1679, 0.0131], ["C", 0.8339, 0.5028, 0.0134], ["C", 0.9987, 0.8332, 0.0128], ["C", 0.9987, 0.3349, 0.0136], ["Si", 0.1669, 0.667, 0.0546], ["Si", 0.3331, 0.9999, 0.0544], ["Si", 0.1666, 0.1665, 0.0544], ["Si", 0.3337, 0.5002, 0.0546], ["Si", 0.5, 0.8336, 0.0544], ["Si", 0.5001, 0.3334, 0.0544], ["Si", 0.6669, 0.6671, 0.0544], ["Si", 0.8331, 0.9997, 0.0548], ["Si", 0.6663, 0.1668, 0.0543], ["Si", 0.8333, 0.5006, 0.0544], ["Si", 0.9995, 0.833, 0.0541], ["Si", 0.9995, 0.3336, 0.0547], ["C", 0.1667, 0.5, 0.0682], ["C", 0.3333, 0.8333, 0.0682], ["C", 0.1667, 1.0, 0.0682], ["C", 0.3333, 0.3333, 0.0682], ["C", 0.5, 0.6667, 0.0682], ["C", 0.5, 0.1667, 0.0682], ["C", 0.6667, 0.5, 0.0682], ["C", 0.8333, 0.8333, 0.0682], ["C", 0.6667, 1.0, 0.0682], ["C", 0.8333, 0.3333, 0.0682], ["C", 0.0, 0.6667, 0.0682], ["C", 0.0, 0.1667, 0.0682], ["Si", 0.1667, 0.5, 0.1093], ["Si", 0.3333, 0.8333, 0.1093], ["Si", 0.1667, 1.0, 0.1093], ["Si", 0.3333, 0.3333, 0.1093], ["Si", 0.5, 0.6667, 0.1093], ["Si", 0.5, 0.1667, 0.1093], ["Si", 0.6667, 0.5, 0.1093], ["Si", 0.8333, 0.8333, 0.1093], ["Si", 0.6667, 1.0, 0.1093], ["Si", 0.8333, 0.3333, 0.1093], ["Si", 0.0, 0.6667, 0.1093], ["Si", 0.0, 0.1667, 0.1093], ["C", 0.1667, 0.6667, 0.123], ["C", 0.3333, 0.0, 0.123], ["C", 0.1667, 0.1667, 0.123], ["C", 0.3333, 0.5, 0.123], ["C", 0.5, 0.8333, 0.123], ["C", 0.5, 0.3333, 0.123], ["C", 0.6667, 0.6667, 0.123], ["C", 0.8333, 0.0, 0.123], ["C", 0.6667, 0.1667, 0.123], ["C", 0.8333, 0.5, 0.123], ["C", 0.0, 0.8333, 0.123], ["C", 0.0, 0.3333, 0.123], ["Si", 0.1667, 0.6667, 0.164], ["Si", 0.3333, 0.0, 0.164], ["Si", 0.1667, 0.1667, 0.164], ["Si", 0.3333, 0.5, 0.164], ["Si", 0.5, 0.8333, 0.164], ["Si", 0.5, 0.3333, 0.164], ["Si", 0.6667, 0.6667, 0.164], ["Si", 0.8333, 0.0, 0.164], ["Si", 0.6667, 0.1667, 0.164], ["Si", 0.8333, 0.5, 0.164], ["Si", 0.0, 0.8333, 0.164], ["Si", 0.0, 0.3333, 0.164], ["C", 1.0, 0.5, 0.1776], ["C", 0.1667, 0.8333, 0.1776], ["C", 0.0, 0.0, 0.1776], ["C", 0.1667, 0.3333, 0.1776], ["C", 0.3333, 0.6667, 0.1776], ["C", 0.3333, 0.1667, 0.1776], ["C", 0.5, 0.5, 0.1776], ["C", 0.6667, 0.8333, 0.1776], ["C", 0.5, 1.0, 0.1776], ["C", 0.6667, 0.3333, 0.1776], ["C", 0.8333, 0.6667, 0.1776], ["C", 0.8333, 0.1667, 0.1776], ["Si", 1.0, 0.5, 0.2187], ["Si", 0.1667, 0.8333, 0.2187], ["Si", 0.0, 0.0, 0.2187], ["Si", 0.1667, 0.3333, 0.2187], ["Si", 0.3333, 0.6667, 0.2187], ["Si", 0.3333, 0.1667, 0.2187], ["Si", 0.5, 0.5, 0.2187], ["Si", 0.6667, 0.8333, 0.2187], ["Si", 0.5, 1.0, 0.2187], ["Si", 0.6667, 0.3333, 0.2187], ["Si", 0.8333, 0.6667, 0.2187], ["Si", 0.8333, 0.1667, 0.2187], ["C", 0.1667, 0.6667, 0.2324], ["C", 0.3333, 0.0, 0.2324], ["C", 0.1667, 0.1667, 0.2324], ["C", 0.3333, 0.5, 0.2324], ["C", 0.5, 0.8333, 0.2324], ["C", 0.5, 0.3333, 0.2324], ["C", 0.6667, 0.6667, 0.2324], ["C", 0.8333, 0.0, 0.2324], ["C", 0.6667, 0.1667, 0.2324], ["C", 0.8333, 0.5, 0.2324], ["C", 0.0, 0.8333, 0.2324], ["C", 0.0, 0.3333, 0.2324], ["H", 0.1667, 0.6667, 0.2556], ["H", 0.3333, 0.0, 0.2556], ["H", 0.1667, 0.1667, 0.2556], ["H", 0.3333, 0.5, 0.2556], ["H", 0.5, 0.8333, 0.2556], ["H", 0.5, 0.3333, 0.2556], ["H", 0.6667, 0.6667, 0.2556], ["H", 0.8333, 0.0, 0.2556], ["H", 0.6667, 0.1667, 0.2556], ["H", 0.8333, 0.5, 0.2556], ["H", 0.0, 0.8333, 0.2556], ["H", 0.0, 0.3333, 0.2556], ["Zr", 0.8197, 0.1629, 0.8271], ["Mg", 0.5132, 0.1753, 0.9453], ["O", 0.149, 0.8714, 0.7371], ["O", 0.8397, 0.7086, 0.7323], ["O", 0.5053, 0.5107, 0.6314], ["O", 0.3403, 0.8985, 0.798], ["Zr", 0.0158, 0.6714, 0.723], ["O", 0.6723, 0.8434, 0.9639], ["O", 0.0232, 0.6535, 0.777], ["O", 0.6895, 0.0661, 0.7846], ["O", 0.4995, 0.6984, 0.7977], ["O", 0.1631, 0.3432, 0.9652], ["Zr", 0.0086, 0.9958, 0.8286], ["Mg", 0.8475, 0.993, 0.9367], ["Zr", 0.9792, 0.3261, 0.9387], ["O", 0.5811, 0.2054, 0.737], ["O", 0.8129, 0.9744, 0.8435], ["O", 0.6335, 0.9883, 0.9089], ["Mg", 0.6785, 0.5163, 0.6546], ["Mg", 0.373, 0.7042, 0.7183], ["O", 0.955, 0.2895, 0.8558], ["Mg", 0.4457, 0.2745, 0.716], ["O", 0.6581, 0.3408, 0.6304], ["Zr", 0.4768, 0.9934, 0.8832], ["O", 0.4468, 0.8755, 0.7422], ["O", 0.8632, 0.3457, 0.7965], ["Mg", 0.1597, 0.9985, 0.9481], ["Mg", 0.8308, 0.6611, 0.7746], ["Mg", 0.8815, 0.0969, 0.764], ["O", 0.0911, 0.2299, 0.6822], ["Zr", 0.1507, 0.3761, 0.7134], ["O", 0.6382, 0.5818, 0.8508], ["Mg", 0.1986, 0.1685, 0.655], ["O", 0.6425, 0.4846, 0.7794], ["O", 0.4733, 0.6535, 0.9174], ["O", 0.3075, 0.987, 0.8591], ["O", 0.7752, 0.8104, 0.907], ["O", 0.0031, 0.2868, 0.7453], ["O", 0.0026, 0.5114, 0.9642], ["Zr", 0.4144, 0.4938, 0.7718], ["O", 0.8134, 0.655, 0.963], ["O", 0.1661, 0.823, 0.6297], ["O", 0.4691, 0.1492, 0.904], ["O", 0.2983, 0.3239, 0.9052], ["Mg", 0.6666, 0.6848, 0.9409], ["O", 0.0419, 0.7064, 0.6812], ["O", 0.655, 0.6576, 0.6799], ["O", 0.3485, 0.1749, 0.6289], ["O", 0.5037, 0.5081, 0.9642], ["O", 0.1611, 0.5813, 0.732], ["Mg", 0.5846, 0.424, 0.8219], ["Mg", 0.1592, 0.665, 0.652], ["O", 0.3371, 0.1488, 0.6837], ["Mg", 0.6924, 0.8878, 0.8799], ["O", 0.953, 0.1731, 0.9098], ["O", 0.5171, 0.656, 0.7404], ["Mg", 0.837, 0.5107, 0.9398], ["Mg", 0.1866, 0.3272, 0.8226], ["Zr", 0.0366, 0.4651, 0.7703], ["O", 0.6505, 0.1129, 0.8561], ["O", 0.5452, 0.8315, 0.6882], ["Zr", 0.1461, 0.8784, 0.7795], ["Zr", 0.5013, 0.8799, 0.7819], ["O", 0.8228, 0.1522, 0.631], ["Mg", 0.004, 0.8173, 0.65], ["O", 0.8356, 0.665, 0.6307], ["Mg", 0.7999, 0.2059, 0.8891], ["O", 0.1647, 0.3214, 0.6301], ["Mg", 0.294, 0.158, 0.8862], ["Mg", 0.604, 0.0124, 0.7174], ["O", 0.672, 0.3428, 0.964], ["Mg", 0.1217, 0.301, 0.8816], ["Zr", 0.9915, 0.3072, 0.6533], ["O", 0.3366, 0.1631, 0.9642], ["O", 0.1561, 0.1723, 0.8529], ["Zr", 0.1177, 0.8256, 0.8855], ["O", 0.6139, 0.3681, 0.6861], ["O", 0.9825, 0.8228, 0.8534], ["O", 0.2192, 0.4685, 0.7849], ["O", 0.015, 0.4887, 0.6306], ["O", 0.3262, 0.3602, 0.7359], ["O", 0.0244, 0.9999, 0.6329], ["O", 0.1651, 0.8296, 0.9639], ["Mg", 0.3752, 0.0726, 0.8212], ["O", 0.3051, 0.5523, 0.6866], ["O", 0.3305, 0.6682, 0.631], ["Zr", 0.6982, 0.7663, 0.7177], ["O", 0.5559, 0.2384, 0.8091], ["O", 0.4985, 0.9998, 0.9639], ["O", 0.9452, 0.8535, 0.7911], ["O", 0.9687, 0.3887, 0.6896], ["O", 0.7645, 0.9692, 0.7312], ["O", 0.4912, 0.7861, 0.8619], ["Zr", 0.4739, 0.6169, 0.8396], ["Mg", 0.6479, 0.9912, 0.6541], ["O", 0.4028, 0.4168, 0.8128], ["O", 0.842, 0.1597, 0.9651], ["Zr", 0.3357, 0.4619, 0.9361], ["O", 0.9948, 0.0004, 0.9644], ["O", 0.8571, 0.4507, 0.7413], ["O", 0.9481, 0.6576, 0.9041], ["O", 0.2754, 0.4937, 0.8556], ["O", 0.5039, 0.0157, 0.6312], ["O", 0.1451, 0.9887, 0.9072], ["O", 0.9876, 0.157, 0.8028], ["Mg", 0.177, 0.6755, 0.942], ["O", 0.3353, 0.6707, 0.9641], ["Zr", 0.4831, 0.6571, 0.6589], ["Mg", 0.5101, 0.8436, 0.9422], ["Mg", 0.3206, 0.6384, 0.889], ["O", 0.6515, 0.1332, 0.6825], ["O", 0.1674, 0.4913, 0.9164], ["Zr", 0.5055, 0.1826, 0.6591], ["Zr", 0.6792, 0.3058, 0.7733], ["Mg", 0.8098, 0.6928, 0.8787], ["O", 0.837, 0.3542, 0.9168], ["Mg", 0.7592, 0.3267, 0.7053], ["O", 0.6426, 0.8287, 0.6315], ["O", 0.2044, 0.0575, 0.803], ["O", 0.2887, 0.7965, 0.9034]]}, "definitions": "The barrier for holes is the channel's valence edge less the insulator's, and that for electrons is the insulator's conduction edge less the channel's. By our own rule, the glass's valence edge passes over one filled level for every 20 anions, which in oxides usually puts it 0.2 to 0.7 eV under the highest, and with nitrogen can put it further. Its conduction edge passes over up to as many empty levels that are spread over fewer than ten atoms.", "run_times": ["r²SCAN and HSE06 on the channel's crystal (8 atoms): 8 s on 16 vCPUs (Intel Xeon).", "melt, quench and vibrations of the glass with PET-MAD, 6 runs (113 atoms): 1,947 to 2,046 s each on 4 vCPUs (AMD EPYC).", "r²SCAN relaxation of the glass in the DFT code, 6 runs (113 atoms): 136 to 338 s each on 16 vCPUs (AMD EPYC, Intel Xeon).", "levels of the glass in the DFT code, once with HSE06 and twice with dielectric-dependent PBE0, 6 runs (113 atoms): 216 to 600 s each on 16 vCPUs (AMD EPYC, Intel Xeon).", "melt and quench of the insulator on the channel with PET-MAD, 10 runs (288 atoms): 755 to 1,910 s each on 16 vCPUs (AMD EPYC, Intel Xeon).", "r²SCAN relaxation of the stack in the DFT code, 10 runs (384 atoms): 189 to 388 s each on 16 vCPUs (AMD EPYC, Intel Xeon)."]}